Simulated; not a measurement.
{"formula": "CuCr(PO4)2", "space_group": "P2_1/m", "property": "lattice thermal conductivity", "of": {"temperature_K": 600}, "method": {"name": "the phonons' Boltzmann equation with three-phonon, four-phonon and isotope scattering but none by spins, and wave-like tunnelling between branches, on forces from r²SCAN+U", "program": "The DFT code, phono3py 4.13 and FourPhonon 1.3, with our own scripts for the force constants", "known_error": "In our test of r²SCAN near 300 K on 44 crystals that are bonded in three dimensions, it lay typically 13% above single crystals' measured values and 50% above polycrystals', and one in ten was off by a factor of 2. None of those was a metal or a magnet, or held hydrogen."}, "notes": ["The crystal is taken as perfectly ordered, and any mixing of its elements on one kind of site, as in a solid solution, would usually lower the conductivity, and greatly if their masses differ widely.", "The conductivity is a mean over directions, for the perfect lattice as it is at 0 K, whether or not that survives to this temperature.", "The force constants were fitted to the forces in 36 randomly displaced supercells, without the long-range forces of Born charges, for which the crystal's gap in r²SCAN+U is too narrow.", "The forces are those of the antiferromagnetic state that was calculated, at 0 K. Heat that the spins carry is left out, and so is their scattering of phonons. That scattering would lower the lattice's part, above all where the spins are disordered. In our test at 300 K, MnF₂, MnO and MnTe, and NiO and Fe₂O₃ with a U, came out at 0.7 to 1.4 times their measured conductivities, but Cr₂O₃ at 3.4 times.", "The strongest bonds set the cubic forces' share, which says little of a loosely held atom.", "The carriers' medians are weighted by the heat that each mode carries, and that of the free path needn't be the product of the other two. These medians follow whichever modes still carry the heat, so more scattering can raise them.", "Branches are counted from the lowest at each wavevector.", "The phonons' mesh has 315 wavevectors, and a listed mode's share of the heat is that of all its equivalent wavevectors together. The modes nearest Γ also stand for the longer waves that the mesh misses, so their shares, and those of the lowest frequencies, depend on the mesh.", "Tunnelling between branches is in the conductivity, and is left out of the shares of the heat and of the medians.", "An element's sites are numbered in the order in which the structure lists them.", "The heat capacity and the diffusivity too are the vibrations' alone.", "Wavevectors q are in the reciprocal axes of the conventional cell.", "The remaining notes are on the crystal's structure and ground state.", "r²SCAN binds monovalent Cu in oxides too weakly against divalent Cu and the metal, by about 0.1 eV for each Cu atom in our test against measurement. So it makes Cu₂O unstable against CuO and Cu, though the real one is stable.", "r²SCAN+U can choose the wrong magnetic order, or give one to a crystal that really has none."], "caution": "The crystal's structure or ground state is in some doubt; see the notes after the results.", "values": {"conductivity_W_per_m_K": 3.9, "conductivity_by_axis_W_per_m_K": {"a": 3.7, "b": 4.0, "c": 4.0}, "principal_conductivities_W_per_m_K": [3.4, 4.0, 4.4], "isotopically_pure_conductivity_W_per_m_K": 3.9, "conductivity_in_100_nm_grains_W_per_m_K": 3.0, "conductivity_by_axis_within_one_100_nm_grain_W_per_m_K": {"a": 2.9, "b": 3.2, "c": 3.0}, "frequency_below_which_heat_is_carried_in_100_nm_grains_cm-1": {"50%": 88, "90%": 205}, "percent_of_heat_by_the_lowest_three_branches_in_100_nm_grains": 68, "lattice_thermal_diffusivity_mm2_per_s": 1.1, "isochoric_heat_capacity_MJ_per_m3_K": 3.4, "heat_carriers": {"median_free_path_nm": 20, "median_speed_km_per_s": 3.6, "median_lifetime_ps": 5.7, "percent_of_heat_capacity_that_carries_half_the_heat": 0.62}, "frequency_below_which_heat_is_carried_cm-1": {"50%": 70, "90%": 177}, "percent_of_heat_by_frequency_cm-1": {"0 to 50": 28, "50 to 100": 41, "100 to 150": 19, "150 to 200": 5, "200 to 250": 3, "250 to 300": 2, "over 300": 3}, "percent_of_heat_by_branch": {"1": 22, "2": 32, "3": 21, "4": 6, "5": 4, "6": 2, "7 to 72": 12}, "modes_that_carry_the_most_heat": [{"branch": 3, "at": "q = (0, 0, 1/5)", "equivalent_wavevectors": 2, "frequency_cm-1": 44, "speed_km_per_s": 5.7, "lifetime_ps": 24, "percent_of_heat": 3.7}, {"branch": 3, "at": "q = (1/9, 0, 0)", "equivalent_wavevectors": 2, "frequency_cm-1": 50, "speed_km_per_s": 6.1, "lifetime_ps": 14, "percent_of_heat": 2.9}, {"branch": 2, "at": "q = (0, 1/7, 0)", "equivalent_wavevectors": 2, "frequency_cm-1": 36, "speed_km_per_s": 4.2, "lifetime_ps": 26, "percent_of_heat": 2.8}, {"branch": 2, "at": "q = (0, 0, 1/5)", "equivalent_wavevectors": 2, "frequency_cm-1": 28, "speed_km_per_s": 4.1, "lifetime_ps": 35, "percent_of_heat": 2.7}, {"branch": 2, "at": "q = (1/9, 1/7, 0)", "equivalent_wavevectors": 4, "frequency_cm-1": 48, "speed_km_per_s": 4.0, "lifetime_ps": 17, "percent_of_heat": 2.7}, {"branch": 2, "at": "q = (0, 1/7, 1/5)", "equivalent_wavevectors": 4, "frequency_cm-1": 48, "speed_km_per_s": 4.2, "lifetime_ps": 12, "percent_of_heat": 2.1}, {"branch": 2, "at": "q = (1/9, 0, −1/5)", "equivalent_wavevectors": 2, "frequency_cm-1": 40, "speed_km_per_s": 3.8, "lifetime_ps": 30, "percent_of_heat": 2.1}, {"branch": 1, "at": "q = (0, 0, 1/5)", "equivalent_wavevectors": 2, "frequency_cm-1": 27, "speed_km_per_s": 3.6, "lifetime_ps": 31, "percent_of_heat": 1.9}], "heat_capacity_weighted_anharmonic_linewidth_percent_of_frequency": 3.1, "cubic_forces_at_classical_thermal_displacements_percent_of_harmonic": 19, "four_phonon_percent_of_heat_carrying_phonons_scattering": 12, "tunnelling_percent_of_conductivity": 12}, "structure": {"cell": {"a": 4.685, "b": 5.635, "c": 9.642, "beta": 90.91}, "sites": [["Cu", "2e", 0.0656, 0.25, 0.2275], ["Cr", "2e", 0.4437, 0.25, 0.7292], ["P", "2e", 0.6113, 0.25, 0.4119], ["P", "2e", 0.881, 0.25, 0.9124], ["O", "2e", 0.197, 0.25, 0.8846], ["O", "2e", 0.2903, 0.25, 0.3916], ["O", "2e", 0.68, 0.25, 0.5664], ["O", "2e", 0.8244, 0.25, 0.0656], ["O", "4f", 0.2815, 0.5409, 0.1641], ["O", "4f", 0.2413, 0.5353, 0.6618]], "relaxed_in": "r²SCAN+U (U = 1 eV on Cr)", "starting_structure": "a calculated one from the Alexandria database"}, "ground_state": {"method": "r²SCAN+U", "program": "dft", "energy_above_hull_meV_per_atom": 53, "magnetic_order": "antiferromagnetic"}, "notes_on_the_results": {"notes": ["The direction of the lowest principal value lies 37° from a.", "The conductivity would be 13% higher without four-phonon scattering, and unchanged in the relaxation-time approximation.", "Our own correction for the longest sound waves, which phono3py's mesh samples poorly, gives 14% of the conductivity.", "The grains' walls are taken to scatter every phonon. The conductivity in grains includes 0.47 W/(m K) of tunnelling, which was calculated again with the walls' scattering added to the modes' widths. The values by axis within one grain include tunnelling.", "Tunnelling isn't calculated again for the mean values without four-phonon scattering and with one isotope of each element, but is held at 0.46 W/(m K).", "By the fitted force constants, the lowest optical mode at Γ is 86 cm⁻¹, moving the atoms mostly along a, with 41% of its kinetic energy on O (17% on O5 and 11% on O6), 25% on Cu, 18% on P (11% on P2) and 16% on Cr; and the lowest mode of the waves that double the cell, at q = (0, 0, 1/2), is 57 cm⁻¹, moving the atoms mostly along a, with 41% of its kinetic energy on O (15% on O5), 22% on Cu, 20% on P (14% on P2) and 17% on Cr. A mode can be low because its atoms are heavy, so these shares needn't show which atom is held most loosely.", "A separate calculation of its harmonic spectrum, by frozen waves, found no imaginary mode at its own wavevectors.", "The remaining notes are on the crystal's structure and ground state.", "The crystal's relaxation moved far from the starting structure.", "The crystal has moments on Cu, which has no U, and in our tests on such compounds so narrow a gap in r²SCAN+U was typically a seventh of HSE06's."]}, "run_times": {"this_property": ["Drawing of randomly displaced supercells: 5 s on 4 vCPUs (AMD EPYC).", "r²SCAN+U single point, 40 runs (spin-polarised): from 3.5 min (144 atoms, 24 k-points) to 17 min (240 atoms, 24 k-points) on 16 vCPUs, summing to 5.4 h.", "phono3py and FourPhonon, phonon Boltzmann transport with three-phonon scattering and randomly sampled four-phonon processes, after a fit of force constants to given forces (24 atoms, 315 three-phonon q-points): 10 min on 16 vCPUs (AMD EPYC).", "Together these used 90 vCPU-hours."]}}